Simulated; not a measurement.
{"formula": "KB21H18", "space_group": "C2", "property": "Seebeck coefficient against doping and temperature", "of": {"carriers": "electrons"}, "method": {"name": "Boltzmann equation at a constant relaxation time, on HSE06's bands with spin–orbit coupling, as our own script fitted them to its levels and r²SCAN's", "program": "The DFT code and BoltzTraP2 26.3.1", "known_error": "In our only tests with gaps over 1 eV in r²SCAN, on three oxides and TiCoSb, whose gaps reach 2.2 eV, it fell short of all 14 measured coefficients, typically by a third."}, "notes": ["BoltzTraP2 interpolated the bands from 84 k-points that symmetry leaves distinct, and misses further points near the edges by about 2 meV.", "Each mass is that of one parabolic band with as many electrons and the same conductivity or Seebeck coefficient.", "While one sign of carrier conducts, the coefficient depends on how the relaxation time changes with energy, and not on its length. The second set of values has scattering in proportion to the density of states, which in doped crystals missed measurements by more, nearly always falling short, and sometimes had the wrong sign.", "The highest power factor is sought among the dopings of 10¹⁷ to 10²¹ per cm³ that give the coefficient the carriers' own sign, and leave the Fermi level within 0.5 eV of the gap.", "Doping only moves the Fermi level in the static crystal's bands, which is crude at 10²¹ per cm³. Phonon drag and polarons are left out, and whether the crystal can be so doped or so heated isn't calculated.", "The remaining notes are on the crystal's structure and ground state.", "The gap in r²SCAN is typically 20 to 30% too narrow, by our tests."], "caution": "Some of these results are doubtful; see the notes after them.", "structure": {"cell": {"a": 12.555, "b": 7.132, "c": 16.903, "beta": 95.56}, "sites": [["K", "2a", 0, -0.03, 0], ["K", "2b", 0, 0.2034, 0.5], ["B", "4c", 0.0197, 0.7564, 0.7096], ["B", "4c", 0.0359, 0.7834, 0.6093], ["B", "4c", 0.0477, 0.5541, 0.6532], ["B", "4c", 0.0717, 0.6978, 0.8393], ["B", "4c", 0.0984, 0.9474, 0.6796], ["B", "4c", 0.1187, 0.5752, 0.75], ["B", "4c", 0.1231, 0.465, 0.8456], ["B", "4c", 0.1332, 0.6286, 0.5805], ["B", "4c", 0.1513, 0.8218, 0.7663], ["B", "4c", 0.1606, 0.6372, 0.9205], ["B", "4c", 0.1632, 0.0997, 0.1755], ["B", "4c", 0.164, 0.8659, 0.5963], ["B", "4c", 0.1764, 0.8574, 0.8714], ["B", "4c", 0.1863, 0.494, 0.6608], ["B", "4c", 0.2087, 0.3362, 0.1821], ["B", "4c", 0.2104, 0.218, 0.0921], ["B", "4c", 0.2363, 0.4323, 0.791], ["B", "4c", 0.2382, 0.8984, 0.6876], ["B", "4c", 0.2402, 0.1916, 0.3678], ["B", "4c", 0.2425, 0.9818, 0.108], ["B", "4c", 0.2478, 0.1609, 0.2632], ["H", "4c", 0.0192, 0.4369, 0.3597], ["H", "4c", 0.018, 0.7298, 0.15], ["H", "4c", 0.0425, 0.8267, 0.4316], ["H", "4c", 0.0656, 0.7806, 0.2692], ["H", "4c", 0.067, 0.1039, 0.6845], ["H", "4c", 0.0658, 0.3371, 0.8565], ["H", "4c", 0.071, 0.0657, 0.1788], ["H", "4c", 0.1246, 0.629, 0.983], ["H", "4c", 0.1292, 0.5558, 0.5168], ["H", "4c", 0.1576, 0.005, 0.9], ["H", "4c", 0.1495, 0.2735, 0.0388], ["H", "4c", 0.1489, 0.4618, 0.1866], ["H", "4c", 0.1575, 0.1683, 0.3954], ["H", "4c", 0.1835, 0.9703, 0.5445], ["H", "4c", 0.2057, 0.8576, 0.0672], ["H", "4c", 0.1979, 0.5192, 0.3059], ["H", "4c", 0.2153, 0.3404, 0.6489], ["H", "4c", 0.2415, 0.7826, 0.2313]], "relaxed_in": "r²SCAN", "starting_structure": "a measured one from the Crystallography Open Database"}, "values": {"net_doping_per_cm3": [1e+18, 1e+19, 1e+20, 1e+21], "seebeck_coefficient_microvolt_per_K": {"300 K": [-686, -487, -288, -77], "600 K": [-731, -532, -333, -130], "900 K": [-759, -561, -362, -161]}, "seebeck_coefficient_with_scattering_by_density_of_states_microvolt_per_K": {"300 K": [-670, -472, -272, -65], "600 K": [-724, -526, -327, -126], "900 K": [-759, -561, -362, -164]}, "seebeck_coefficient_by_axis_microvolt_per_K": {"best conducting": {"300 K": [-685, -487, -287, -75], "600 K": [-729, -530, -331, -128], "900 K": [-757, -559, -360, -158]}, "second": {"300 K": [-685, -487, -287, -75], "600 K": [-738, -540, -341, -142], "900 K": [-772, -573, -375, -177]}, "third": {"300 K": [-749, -551, -357, -194], "600 K": [-799, -600, -402, -198], "900 K": [-800, -601, -402, -196]}}, "conductivity_over_relaxation_time_1e18_per_ohm_m_s": {"300 K": [0.0077, 0.076, 0.74, 5.3], "600 K": [0.0037, 0.037, 0.36, 2.8], "900 K": [0.0023, 0.023, 0.22, 1.9]}, "conductivity_over_relaxation_time_by_axis_1e18_per_ohm_m_s": {"best conducting": {"300 K": [0.022, 0.21, 2.1, 15], "600 K": [0.01, 0.1, 0.99, 7.7], "900 K": [0.0062, 0.062, 0.61, 5.1]}, "second": {"300 K": [0.0012, 0.012, 0.12, 0.84], "600 K": [0.0006, 0.006, 0.058, 0.46], "900 K": [0.00039, 0.0039, 0.038, 0.33]}, "third": {"300 K": [0.00024, 0.0024, 0.023, 0.22], "600 K": [0.00021, 0.0021, 0.021, 0.2], "900 K": [0.00017, 0.0017, 0.017, 0.16]}}, "fermi_level_above_the_conduction_band_bottom_eV": {"300 K": [-0.17, -0.11, -0.05, 0.03], "600 K": [-0.38, -0.26, -0.14, -0.01], "900 K": [-0.61, -0.43, -0.25, -0.06]}, "conductivity_mass_in_electron_masses": {"300 K": [3.7, 3.7, 3.8, 5.3], "600 K": [7.7, 7.7, 7.9, 10], "900 K": [12, 12, 13, 15]}, "seebeck_mass_in_electron_masses": {"300 K": [4.4, 4.4, 4.3, 2.7], "600 K": [3.1, 3.1, 3.1, 2.5], "900 K": [2.6, 2.6, 2.6, 2.2]}, "highest_power_factor_over_relaxation_time_1e10_W_per_m_K2_s": {"300 K": 7.6, "600 K": 5.9, "900 K": 5.1}, "doping_at_that_power_factor_per_cm3": {"300 K": 3e+20, "600 K": 4e+20, "900 K": 6e+20}, "seebeck_coefficient_at_that_power_factor_microvolt_per_K": {"300 K": -200, "600 K": -202, "900 K": -201}, "gap_of_these_bands_eV": 5.42}, "ground_state": {"method": "r²SCAN", "program": "dft", "energy_above_hull_meV_per_atom": 0, "magnetic_order": "none"}, "notes_on_the_results": {"notes": ["The bands are r²SCAN's, corrected by a fit to HSE06's own levels at 46 k-points. Near the edges the fit misses a point that is left out of it by about 10 meV, on average.", "The bands have a gap of 5.42 eV, against a gap of 4.67 eV in r²SCAN with spin–orbit coupling.", "Within 0.3 eV of their bottom, the conduction bands have minima at the zone-boundary point k = (1, 0, 0) (one valley), at the zone-boundary point k = (1, 0, 0) (one valley, 0.08 eV higher) and at Γ (one valley, 0.17 eV higher). Here k is in the reciprocal axes of the conventional cell. Near the valence band's top the fit misses one of HSE06's own levels by 39 meV. Valleys with a barrier of under 15 meV between them count as one.", "The values without an axis are for grains of all orientations side by side. In so low a symmetry the axes are the conductivity's principal ones, which are found anew at each doping and temperature. It can conduct under 5% as well along the third as it does at best, so the coefficient there is of little use."]}, "run_times": {"this_property": ["r²SCAN+SOC single point with band energies, 5 runs (80 atoms, 15 k-points): from 41 s (bands at 4 k-points) to 1.8 min (bands at 21 k-points) on 16 vCPUs, summing to 6.1 min.", "Gaussian-process model of a hybrid's correction to the bands, 4 runs: 1 to 2 s each on 4 vCPUs (Intel Xeon), summing to 6 s.", "HSE06+SOC single point with band energies, 7 runs (80 atoms, 9 k-points, bands at 6 k-points, light settings): 15 to 28 min each on 8 vCPUs (Intel Xeon), summing to 2.4 h.", "BoltzTraP2, band interpolation and Boltzmann transport (80 atoms, 24 bands, 84 irreducible k-points): 3 s on 4 vCPUs (Intel Xeon).", "BoltzTraP2, band interpolation and search for valleys (80 atoms, 24 bands, 84 irreducible k-points): 2 s on 4 vCPUs (Intel Xeon).", "Together these used 21 vCPU-hours."]}}